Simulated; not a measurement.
{"formula": "MgRhF5", "space_group": "C2/c", "property": "infrared spectrum", "method": {"name": "r²SCAN, from the harmonic vibrations at Γ and the Born charges", "program": "dft", "known_error": "In our tests of r²SCAN on 200 measured infrared and Raman lines of 41 crystals, half of the frequencies were within 1.6% and nine in ten within 7%, soft ones worst, but no intensity was compared with a measurement."}, "notes": ["By symmetry, the optical modes are 8Ag + 10Bg, seen in Raman spectra alone; and 10Au + 11Bu, seen in infrared spectra alone.", "Only a few kinds of bond are examined in naming a mode's motion, so it may also stretch others.", "The lines are at their harmonic, transverse frequencies, and a negative one is imaginary. Stability away from Γ wasn't calculated. Intensities are areas, averaged over directions and for a mole of the formula as it's written. A relative one has the largest as 100, and is null where symmetry forbids the line. Brackets give the direction of the field that is absorbed. Only the main shares of the kinetic energy are given.", "The remaining notes are on the crystal's structure and ground state.", "In our tests on compounds of Rh, Ir, Pd, Pt or Au with oxygen or a halogen, the gap in r²SCAN was typically 30 to 50% narrower than HSE06's, which may itself be too wide."], "caution": "Some of these results are doubtful; see the notes after them.", "values": {"infrared_active_lines": 21, "strongest_line_cm-1": 546, "its_intensity_km_per_mol": 541, "total_intensity_km_per_mol": 1751, "highest_polar_longitudinal_frequency_cm-1": 660, "lines": [{"frequency_cm-1": -20, "symmetry": "Bu (⊥ b)", "relative_intensity": 7, "raman_active": false, "kinetic_energy": "F 47%, Mg 27%, Rh 26%"}, {"frequency_cm-1": 37, "symmetry": "Bg", "relative_intensity": null, "raman_active": true, "kinetic_energy": "F 75%, Mg 25%"}, {"frequency_cm-1": 74, "symmetry": "Bg", "relative_intensity": null, "raman_active": true, "kinetic_energy": "F 77%, Mg 23%"}, {"frequency_cm-1": 106, "symmetry": "Au (∥ b)", "relative_intensity": 3, "raman_active": false, "kinetic_energy": "Rh 52%, F 42%"}, {"frequency_cm-1": 120, "symmetry": "Ag", "relative_intensity": null, "raman_active": true, "kinetic_energy": "F 79%, Mg 21%"}, {"frequency_cm-1": 121, "symmetry": "Bg", "relative_intensity": null, "raman_active": true, "kinetic_energy": "F 86%"}, {"frequency_cm-1": 165, "symmetry": "Bu (⊥ b)", "relative_intensity": 5, "raman_active": false, "kinetic_energy": "F 68%, Mg 22%"}, {"frequency_cm-1": 183, "symmetry": "Bu (⊥ b)", "relative_intensity": 3, "raman_active": false, "kinetic_energy": "F 64%, Rh 19%, Mg 17%"}, {"frequency_cm-1": 184, "symmetry": "Ag", "relative_intensity": null, "raman_active": true, "kinetic_energy": "F 98%"}, {"frequency_cm-1": 192, "symmetry": "Au (∥ b)", "relative_intensity": 0, "raman_active": false, "kinetic_energy": "F 67%, Rh 31%"}, {"frequency_cm-1": 204, "symmetry": "Bg", "relative_intensity": null, "raman_active": true, "kinetic_energy": "F 86%"}, {"frequency_cm-1": 209, "symmetry": "Au (∥ b)", "relative_intensity": 10, "raman_active": false, "kinetic_energy": "F 81%"}, {"frequency_cm-1": 219, "symmetry": "Bu (⊥ b)", "relative_intensity": 0, "raman_active": false, "kinetic_energy": "F 57%, Rh 28%"}, {"frequency_cm-1": 233, "symmetry": "Ag", "relative_intensity": null, "raman_active": true, "kinetic_energy": "F 85%, Mg 15%"}, {"frequency_cm-1": 233, "symmetry": "Bg", "relative_intensity": null, "raman_active": true, "kinetic_energy": "F 91%"}, {"frequency_cm-1": 242, "symmetry": "Au (∥ b)", "relative_intensity": 0, "raman_active": false, "kinetic_energy": "F 64%, Rh 29%"}, {"frequency_cm-1": 261, "symmetry": "Bu (⊥ b)", "relative_intensity": 1, "raman_active": false, "kinetic_energy": "F 78%"}, {"frequency_cm-1": 271, "symmetry": "Au (∥ b)", "relative_intensity": 0, "raman_active": false, "kinetic_energy": "F 60%, Rh 33%"}, {"frequency_cm-1": 281, "symmetry": "Bu (⊥ b)", "relative_intensity": 2, "raman_active": false, "kinetic_energy": "F 64%, Rh 28%"}, {"frequency_cm-1": 317, "symmetry": "Ag", "relative_intensity": null, "raman_active": true, "kinetic_energy": "F 91%"}, {"frequency_cm-1": 338, "symmetry": "Ag", "relative_intensity": null, "raman_active": true, "kinetic_energy": "F 100%"}, {"frequency_cm-1": 393, "symmetry": "Au (∥ b)", "relative_intensity": 1, "raman_active": false, "kinetic_energy": "F 84%"}, {"frequency_cm-1": 400, "symmetry": "Bg", "relative_intensity": null, "raman_active": true, "kinetic_energy": "F 60%, Mg 40%"}, {"frequency_cm-1": 405, "symmetry": "Bu (⊥ b)", "relative_intensity": 9, "raman_active": false, "kinetic_energy": "F 60%, Mg 27%"}, {"frequency_cm-1": 423, "symmetry": "Ag", "relative_intensity": null, "raman_active": true, "kinetic_energy": "F 69%, Mg 31%"}, {"frequency_cm-1": 444, "symmetry": "Bg", "relative_intensity": null, "raman_active": true, "kinetic_energy": "F 64%, Mg 36%"}, {"frequency_cm-1": 447, "symmetry": "Au (∥ b)", "relative_intensity": 2, "raman_active": false, "kinetic_energy": "F 70%, Rh 26%", "motion": "stretches Rh–F"}, {"frequency_cm-1": 481, "symmetry": "Bu (⊥ b)", "relative_intensity": 34, "raman_active": false, "kinetic_energy": "F 49%, Mg 38%", "motion": "stretches Mg–F"}, {"frequency_cm-1": 498, "symmetry": "Au (∥ b)", "relative_intensity": 13, "raman_active": false, "kinetic_energy": "Mg 44%, F 42%", "motion": "stretches Mg–F"}, {"frequency_cm-1": 520, "symmetry": "Bu (⊥ b)", "relative_intensity": 17, "raman_active": false, "kinetic_energy": "F 79%, Rh 20%", "motion": "stretches Rh–F"}, {"frequency_cm-1": 529, "symmetry": "Bu (⊥ b)", "relative_intensity": 46, "raman_active": false, "kinetic_energy": "F 75%, Rh 23%", "motion": "stretches Rh–F"}, {"frequency_cm-1": 542, "symmetry": "Bg", "relative_intensity": null, "raman_active": true, "kinetic_energy": "F 91%", "motion": "stretches Rh–F and Mg–F"}, {"frequency_cm-1": 545, "symmetry": "Bu (⊥ b)", "relative_intensity": 69, "raman_active": false, "kinetic_energy": "F 73%", "motion": "stretches Rh–F and Mg–F"}, {"frequency_cm-1": 546, "symmetry": "Au (∥ b)", "relative_intensity": 100, "raman_active": false, "kinetic_energy": "F 69%, Rh 24%", "motion": "stretches Rh–F"}, {"frequency_cm-1": 547, "symmetry": "Bg", "relative_intensity": null, "raman_active": true, "kinetic_energy": "F 99%", "motion": "stretches Rh–F"}, {"frequency_cm-1": 557, "symmetry": "Ag", "relative_intensity": null, "raman_active": true, "kinetic_energy": "F 89%", "motion": "stretches Rh–F and Mg–F"}, {"frequency_cm-1": 559, "symmetry": "Au (∥ b)", "relative_intensity": 0, "raman_active": false, "kinetic_energy": "F 77%, Rh 22%", "motion": "stretches Rh–F"}, {"frequency_cm-1": 574, "symmetry": "Ag", "relative_intensity": null, "raman_active": true, "kinetic_energy": "F 89%", "motion": "stretches Rh–F and Mg–F"}, {"frequency_cm-1": 597, "symmetry": "Bg", "relative_intensity": null, "raman_active": true, "kinetic_energy": "F 73%, Mg 27%", "motion": "stretches Mg–F"}]}, "structure": {"cell": {"a": 5.179, "b": 10.076, "c": 7.27, "beta": 108.71}, "sites": [["Mg", "4e", 0, 0.272, 0.25], ["Rh", "4a", 0, 0, 0], ["F", "4e", 0, 0.9174, 0.25], ["F", "8f", 0.1988, 0.1556, 0.1398], ["F", "8f", 0.1746, 0.3868, 0.4612]], "relaxed_in": "r²SCAN", "starting_structure": "a calculated one from the Alexandria database"}, "ground_state": {"method": "r²SCAN", "program": "dft", "energy_above_hull_meV_per_atom": 117, "magnetic_order": "none"}, "notes_on_the_results": {"notes": ["The Born charges, as means over directions and each element's atoms, are 2.16 for Mg, 2.58 for Rh and −0.95 for F. A line's dipole needn't follow from the mean Born charges, since their principal values run from 1.73 to 2.58 for Mg and from −2.09 to −0.35 for F.", "The lowest vibration at Γ, at 20i cm⁻¹, is too near zero to tell whether the crystal would distort.", "The remaining notes are on the crystal's structure and ground state.", "The crystal's relaxation moved far from the starting structure.", "Another structure of this formula, one built by analogy with a form of MgCoF₅, in space group C2/c too but with its atoms arranged differently, lies 38 meV per atom below the crystal."]}, "run_times": {"this_property": ["r²SCAN DFPT Γ-point phonons, permittivity and Born charges with their ground state (14 atoms, 96 k-points, further k-points of its own for the field's response): 81 s on 16 vCPUs (Intel Xeon)."]}}